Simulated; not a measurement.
{"fragment": "SiCl2", "formula": "SiCl2", "covered_by": "SiCl*, 6 in the cell, or 5.7 a nm²", "face": "δ-Ni₂Si(100)", "about": "Part of a network of reactions for the thermal atomic layer deposition of Ni2Si on itself. The slab was cut from the crystal at rev-vdW-DF2's lattice (a = 5.016, b = 3.715, c = 7.040 Å), and is 6.9 Å thick, with its lowest 44% of atoms held and Ni outermost. In rev-vdW-DF2 it had the lowest surface energy, by only 1 to 3%, of 57 endings of 9 low-index faces that aren't polar, each in its smallest cell, at chemical potentials midway between those of the film's equilibria with its two neighbouring solids. In rev-vdW-DF2's tests of this slab with Cl, CO and an adatom, a finer k-mesh than the energies' moved an energy of adsorption by up to 0.007 eV (0.5%), a wider cell (where the site was the same) by 0.009 eV (0.7%), and more held layers by 0.07 eV (5.0%), where the percentages are of those energies' mean size. The film is taken to be this form of the crystal, though it may grow in another, or be amorphous.", "method": "Plane-wave PAW DFT in our DFT code. rev-vdW-DF2 made the structures and vibrations, from starts that learned potentials proposed, and r²SCAN+rVV10, optB88-vdW and RPBE are single points on those structures. optB88-vdW is close kin to rev-vdW-DF2, so their agreement shows little. RPBE has no dispersion, so it binds large fragments too weakly, to the slab and to each other. A star marks what is adsorbed. Energies are electronic, with no zero-point energy unless they say so. PET-MAD ran with D3 dispersion. The slab is Ni48Si24, with its lowest 32 atoms held, in a cell of 1.05 nm² by 22.5 Å, with a dipole correction. Its k-mesh is 2×2 shifted for structures and 3×3 for energies, which are extrapolated from a Gaussian smearing of 0.2 eV. Each energy had a search for lower electronic states. rev-vdW-DF2's also tested for a magnet, and the other methods have spin only where it found one. In a bond or a structure the slab's atoms are marked (s) and the layer's (l), and z is from the slab's highest atom under the layer alone. Atoms count as bonded within 1.22 times the sum of their covalent radii plus 0.1 Å, and hollows of different stacking aren't told apart. Wavenumbers are with the slab held still, so by the reduced mass the stretch of a bond to one of its atoms is too low, by up to about half where that atom is much the lighter. The layer is held still too, so the stretch of a heavy atom's bond to one of its light atoms can be several times too low. The layer's copies are spectators, and whatever the equation names is added to them. Every structure has that same count, which stay whole on the slab but are arranged anew, and its energy is taken against the layer alone, as its own search arranged it, which needn't be the lowest way. What is added can squeeze the spectators into the rest of a small cell, which can cost more than on a wide face at this coverage. Only a metal atom that is added, bare or in a complex, may bond to spectators, and not if one of its ligands is their like. Any other bond to one counts as another species, and so as another step. Whether such a layer would form, or last at a process's temperature, isn't tested here.", "the_layer_alone_in_rev-vdW-DF2": {"copies_by_their_bonds": {"Si to 3 Ni and 1 Si": 3, "Si to 2 Ni": 2, "Si to 3 Ni": 1}, "contacts_of_bonding_length_between_copies": {"Si–Si": 3}}, "known_errors": ["Against 9 binding energies of H, O and small molecules on Ru, Rh and Ir, derived from measurements, the mean absolute error was 0.33 eV (29% of the mean size) in rev-vdW-DF2, 0.49 (43%) in r²SCAN+rVV10, 0.33 (29%) in optB88-vdW and 0.29 (25%) in RPBE. In rev-vdW-DF2, all of them were too strong. RPBE's error is mostly that of NH₃ and two alkanes, which it binds too weakly or not at all. In rev-vdW-DF2, 7 differences between them of over 0.2 eV (0.61 on average) were 25% off, and 100% had the right sign. So rev-vdW-DF2 missed our pass mark (0.2 eV and 25%, with differences under 50% off and 85% right in sign). Trends between faces are barely tested. No measured case had a halogen, a precursor or a large ligand, or was on Mo or a compound.", "That check is of clean faces. Among spectators only two values were checked, water's binding among O on Ru and CO's barrier to burning among O on Rh (with 0.44 of a layer, against the measured 0.5), and the mean absolute error was 0.18 eV (20% of the mean size) in rev-vdW-DF2, 0.33 (37%) in r²SCAN+rVV10, 0.18 (21%) in optB88-vdW and 0.27 (30%) in RPBE. These are too few for a pass.", "A lower arrangement may exist. A fragment that is no step's reactant has seldom had such a start.", "Of 161 random states and tops on covered faces, a search twice as long from another seed found one lower by over 0.1 eV for 29 (18%), by 1.12 eV at most, and only a higher one for 25. It found one for 1 of the 2 that had none.", "In 14 random cases with no spin in the narrower cells, VASP's r²SCAN+rVV10 gave the saddles' heights over their two ends within 0.008 eV of this program's on average (1.0% of their mean size), and 0.04 eV at worst."], "search": "The learned potential PET-MAD relaxed 64 starts, and then 32 changes to the lowest. Some were set aside, as it bonded to a spectator (13 starts); a spectator broke up (3 starts); it broke up (1 start). Another learned potential relaxed the lowest again. DFT relaxed 4 of the proposed structures.", "reaction": "SiCl2(g) → SiCl2*", "its_energy_eV": {"covered": {"rev-vdW-DF2": -2.23, "r²SCAN+rVV10": -2.62, "optB88-vdW": -2.19, "RPBE": -1.15, "range": "1.47 eV, 72% of their mean size (0.43 eV without RPBE)", "signs": "agree"}, "clean": {"rev-vdW-DF2": -2.7, "r²SCAN+rVV10": -3.21, "optB88-vdW": -2.56, "RPBE": -1.88}}, "rise_from_the_clean_face_eV": {"rev-vdW-DF2": 0.47, "r²SCAN+rVV10": 0.59, "optB88-vdW": 0.37, "RPBE": 0.72, "range": "0.35 eV, 65% of their mean size (0.22 eV without RPBE)", "signs": "agree"}, "in_rev-vdW-DF2": {"bonded": "Cl to 1 Ni; Si to 3 Ni", "bonded_on_the_clean_face": "Si to 3 Ni; Cl to 1 Ni", "bonds_to_the_slab_Å": {"Cl1–Ni(s)": [2.31], "Si2–Ni(s)": [2.19, 2.27, 2.54]}, "own_bonds_Å": {"Cl1–Si2": 2.2, "Si2–Cl3": 2.07}, "bader_charge_e": 0.19, "bader_charges_e": {"Cl1": -0.6, "Si2": 1.5, "Cl3": -0.72}, "work_function_eV": {"the_layer_alone": 5.45, "with_it": 5.53}, "wavenumbers_cm-1": "69 94 111 140 171 219 256 402 519", "to_the_nearest_spectators_Å": ["Si2–Si(l) 3.29", "Cl3–Si(l) 3.52", "Cl3–Si(l) 3.56"], "structure_Å": "Cl1 0.00 0.00 2.10; Si2 0.08 -1.94 1.07; Cl3 -0.91 -3.11 2.45; Ni(s) -0.72 -0.16 -0.10; Ni(s) -0.09 -2.18 -1.45; Ni(s) 1.85 -2.69 0.01; Si(l) 3.32 -2.15 1.62; Si(l) -3.93 -4.65 1.50; Si(l) -2.20 -6.26 1.40"}, "run_times": ["a search for a fragment's layers with the learned potential PET-MAD (100 atoms): 3,895 s on 16 vCPUs (AMD EPYC).", "anneals by molecular dynamics, and relaxations with a learned potential, and not DFT (84 atoms): 102 s on one shared H100.", "relaxations with a learned potential, and not DFT, 2 runs (84 to 87 atoms): 1 s each on one shared H100.", "rev-vdW-DF2 relaxation of a slab in our DFT code, 9 runs (84 to 87 atoms): 61 to 124 s each on 16 vCPUs (AMD EPYC, Intel Xeon).", "rev-vdW-DF2 single point on a slab in our DFT code, with a search for lower electronic states, 5 runs (84 to 87 atoms): 60 to 427 s each on 16 vCPUs (AMD EPYC, Intel Xeon).", "a search for a fragment's poses with the learned potential PET-MAD (75 atoms): 333 s on 16 vCPUs (AMD EPYC).", "a search for a fragment's poses among spectators with the learned potential PET-MAD (87 atoms): 482 s on 16 vCPUs (Intel Xeon).", "r²SCAN+rVV10 single point on a slab in our DFT code, with a search for lower electronic states, 2 runs (84 to 87 atoms): 222 to 262 s each on 16 vCPUs (Intel Xeon).", "optB88-vdW single point on a slab in our DFT code, with a search for lower electronic states, 2 runs (84 to 87 atoms): 60 to 88 s each on 16 vCPUs (AMD EPYC, Intel Xeon).", "RPBE single point on a slab in our DFT code, with a search for lower electronic states, 2 runs (84 to 87 atoms): 30 to 79 s each on 16 vCPUs (AMD EPYC, Intel Xeon).", "rev-vdW-DF2 force constants of an adsorbate by finite differences in our DFT code (87 atoms): 245 s on 16 vCPUs (AMD EPYC)."]}